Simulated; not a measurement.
{"formula": "YbPdIn2", "space_group": "Cmcm", "property": "surface energy and work function", "of": {"face": "(0 1 0)", "termination": "Pd, with 2 In at 0.76 Å beneath it as cut"}, "method": {"name": "r²SCAN on a slab", "program": "dft", "known_error": "In our r²SCAN tests, work functions were 0.2 eV too low on average and up to 0.7 (37 faces of 16 crystals), and five elements' mean surface energies within 21% of measurement; compounds' are untested."}, "notes": ["The surface stress is rough: in our test on one face of a metal, it went from 0.8 to 1.9 N/m with the mesh and the thickness.", "The cut breaks 11.6 In–In (3.25 Å), 11.6 Pd–In (2.76 Å), 11.6 Yb–In (3.37 Å) and 11.6 Yb–Pd (3.15 Å) bonds per nm², for the two new faces together.", "The slab is bare and stoichiometric. A learned potential (PET-OMat) chose its cut and starting positions, from which r²SCAN relaxed it. A reconstruction may have been missed, and no other thickness was tried.", "The values leave out spin–orbit coupling.", "The remaining notes are on the crystal's structure and ground state.", "r²SCAN binds trivalent Yb too weakly, by about 0.6 eV for each Yb atom beyond its usual error, and divalent YbCl₂ by 0.4, in our tests against measurement. It also puts Yb's filled 4f levels too high, which narrows the gap of a compound of divalent Yb or closes it."], "caution": "The crystal's structure or ground state is in some doubt; see the notes after the results.", "values": {"surface_energy_J_per_m2": 1.03, "work_function_eV": 4.16, "tensile_surface_stress_averaged_over_directions_N_per_m": 1.1, "outer_atoms_move_out_from_slab_middle_A": {"Pd": -0.29}}, "structure": {"cell": {"a": 4.442, "b": 10.342, "c": 7.767}, "sites": [["Yb", "4c", 0, 0.0681, 0.25], ["Pd", "4c", 0, 0.784, 0.25], ["In", "8f", 0, 0.3576, 0.0519]], "relaxed_in": "r²SCAN", "starting_structure": "a calculated one from the Materials Project", "slab": {"atoms": 24, "thickness_A": 15.5, "surface_cell": {"a": 4.44, "b": 7.77, "gamma": 90.0}}}, "ground_state": {"method": "r²SCAN", "program": "dft", "energy_above_hull_meV_per_atom": 0, "magnetic_order": "none"}, "notes_on_the_results": {"notes": ["Another cut of this face gives 0.84 J/m².", "The remaining notes are on the crystal's structure and ground state.", "Learned potentials relaxed some other structures of this formula and put them higher, and DFT didn't calculate them, so one may still be lower.", "Spin–orbit coupling takes the ground state's density of states at the Fermi level from 0.73 to 1.71 per eV per atom. So large a change may come from a sharp peak, and is then unreliable."]}, "run_times": {"this_property": ["The learned potential PET-OMat, first guess at the structure, which DFT may not use (8 atoms): 8 s on 4 vCPUs (AMD EPYC).", "The learned potential PET-OMat, screening and relaxations of candidate slabs, 4 runs (at most 112 atoms): from 29 s (1 face) to 3.0 min (14 faces) on 16 vCPUs (AMD EPYC), summing to 4.8 min.", "r²SCAN relaxation in a fixed cell, 4 runs (cell with vacuum): from 28 s (16 atoms, 81 k-points, 4 steps) to 55 s (40 atoms, 20 k-points, 5 steps) on 16 vCPUs (AMD EPYC), summing to 2.4 min.", "r²SCAN single point, 7 runs: from 15 s (8 atoms, 1,183 k-points) to 61 s (40 atoms, 42 k-points, cell with vacuum) on 16 vCPUs (AMD EPYC), summing to 3.5 min.", "Together these used 2.9 vCPU-hours.", "These runs were for 4 cuts of its faces together."]}}